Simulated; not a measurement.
{"formula": "La3Cu3Si", "space_group": "C2/m", "property": "magnetic ground state among collinear orders", "method": {"name": "r²SCAN", "program": "dft", "known_error": "On metals with no moment on V to Ni or in an f shell in our tests, it told rightly whether a magnet has a net moment or is an antiferromagnet in 4 of 7, gave moments to 7 of 18 that have no magnetic order, and made weak magnets' moments several times too large. Its competing phases and elements may have used any of our builds. Put on one zero, their energies agreed within 0.13 meV per atom in nine of ten, but about one magnetic run in fifty ended in another state."}, "notes": ["The moments are spins alone, and a site's is that within a sphere whose radius is about 0.4 of its atom's shortest bond.", "A label such as La2 counts that element's sites, in the structure's order."], "caution": "Some of these results are doubtful; see the notes after them.", "values": {"magnetic_order": "ferromagnetic", "kind_of_order_is_decided_in_this_method": false, "net_moment_μB_per_formula_unit": 0.43, "magnetisation_T": 0.03, "site_moments_μB": {"La2": 0.08, "La3": 0.04}, "spin_polarisation_at_fermi_level_percent": -11, "list_of_orders": [{"order": "parallel spins", "energy_meV_per_magnetic_atom": 0}, {"order": "no moments", "energy_meV_per_magnetic_atom": 15.5}]}, "structure": {"cell": {"a": 10.982, "b": 4.161, "c": 15.81, "beta": 112.66}, "sites": [["La", "4i", 0.0823, 0, 0.4071], ["La", "4i", 0.0912, 0, 0.9224], ["La", "4i", 0.2769, 0, 0.2282], ["Cu", "4i", 0.3854, 0, 0.4372], ["Cu", "4i", 0.3962, 0, 0.9229], ["Cu", "4i", 0.424, 0, 0.7649], ["Si", "4i", 0.2248, 0, 0.6226]], "relaxed_in": "r²SCAN", "starting_structure": "a calculated one from the Alexandria database"}, "ground_state": {"method": "r²SCAN", "program": "dft", "energy_above_hull_meV_per_atom": 55}, "notes_on_the_results": {"notes": ["By their coarse meshes of k-points, the list's energies can be several meV off.", "The polarisation is averaged over about 0.1 eV, and is negative since it favours the minority spin.", "The crystal's relaxation moved far from the starting structure.", "The magnetic order is undecided, since a rougher run with opposed spins, which are slight within the atomic spheres, ended near or below parallel spins and wasn't followed up. The values are for the lowest of the other states. DFT often gives a metal weak moments that the real one lacks, so this one's may not be real.", "No state is clearly lower than this one, of those found from seven collinear starts. The list's distances and energies, per magnetic atom, are from rougher runs with fewer k-points, on the structure relaxed from parallel spins. With the two compared states relaxed and with the full k-points, the best other state lies 12.8 meV per magnetic atom higher. Most of the moment lies outside the spheres of the atoms that count as magnetic, so these energies aren't couplings between those atoms' spins. One rougher run, whose opposed spins are slight within the atomic spheres, ended 0.9 meV per magnetic atom above parallel spins, and isn't counted among the other states. So parallel spins may lead by less or not at all. The atoms that count as magnetic here are 1/3 of the La."]}}